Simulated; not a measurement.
{"formula": "CrC6O6", "space_group": "Pnma", "property": "relaxed structure and ground state", "method": {"name": "LDA", "program": "dft", "in_general": "The crystal is relaxed with density functional theory in a plane-wave PAW code, using LDA, the local density approximation, with spin. DFT starts from a learned potential's guess (PET-MAD or PET-OMat) where that lies near the starting structure, and from the starting structure too where the guess goes far. A few collinear magnetic orders are tried wherever a moment survives, and the relaxation keeps the starting symmetry unless such an order lowers it. All this is at 0 K, for perfectly ordered crystals, without zero-point energy, spin–orbit coupling, a Hubbard U or long-range dispersion forces.", "caveats": ["Its PAW files were made for PBE, and in tests two programs' LDA formation energies typically differed by 0.01 eV per atom, and by 0.02 in oxides."]}, "structure": {"cell": {"a": 11.081, "b": 10.586, "c": 5.997}, "sites": [["Cr", "4c", 0.128, 0.25, 0.0577], ["C", "4c", 0.038, 0.25, 0.7956], ["C", "4c", 0.2194, 0.25, 0.3175], ["C", "8d", 0.0273, 0.1263, 0.176], ["C", "8d", 0.2267, 0.1242, 0.9388], ["O", "4c", 0.2759, 0.25, 0.4774], ["O", "4c", 0.4837, 0.25, 0.8666], ["O", "8d", 0.0356, 0.5507, 0.7528], ["O", "8d", 0.2141, 0.5463, 0.3656]], "relaxed_in": "LDA", "starting_structure": "a calculated one from the Materials Project", "before_relaxation": {"space_group": "Pnma", "cell": {"a": 11.506, "b": 10.864, "c": 6.204}, "sites": [["Cr", "4c", 0.1278, 0.25, 0.0609], ["C", "4c", 0.0393, 0.25, 0.804], ["C", "4c", 0.2177, 0.25, 0.3158], ["C", "8d", 0.0295, 0.1273, 0.1773], ["C", "8d", 0.224, 0.1256, 0.9426], ["O", "4c", 0.2726, 0.25, 0.4712], ["O", "4c", 0.4864, 0.25, 0.8535], ["O", "8d", 0.0311, 0.5528, 0.7538], ["O", "8d", 0.2192, 0.5491, 0.3697]]}}, "values": {"volume_Å3_per_atom": 13.53, "density_g_per_cm3": 2.08, "formation_energy_eV_per_atom": -0.787, "band_gap_eV": 3.59, "least_direct_gap_eV": 3.59, "magnetic_order": "none"}, "notes_on_the_results": {"notes": ["Relaxed CrC₆O₆: space group Pnma, 52 atoms in the primitive cell, 13.53 Å³ per atom, 2.08 g/cm³", "Neighbours: Cr has 6 C at 1.86 Å [CrC₆ octahedron]. C1, C2, C3 and C4 have 1 O at 1.14 to 1.15 Å and 1 Cr at 1.86 Å (O–C–Cr 179 to 180°). O1, O2, O3 and O4 have 1 C at 1.14 to 1.15 Å.", "The strongest bonds, judged by their lengths, form separate CrC₆O₆ groups, and the shortest contact between those is C–O at 2.99 Å.", "DFT ends in this structure both from the starting structure and from a learned potential's guess.", "Formation energy: −0.787 eV per atom, from bcc Cr (space group Im-3m), graphite (space group P6_3/mmc) and O₂ molecules.", "Magnetism: no moments survive from a start with parallel spins.", "Band gap (LDA): 3.59 eV, direct, at Γ. The valence bands are as high at the zone-boundary point k = (0, 0.5, 0), to within 0.01 eV. Here k is in the reciprocal axes of the conventional cell."]}, "run_times": {"this_calculation": ["The learned potential PET-OMat, first guess at the structure, which DFT may not use (52 atoms): 15 s on 4 vCPUs (AMD EPYC).", "LDA single point (52 atoms, 12 k-points, spin-polarised): 33 s on 4 vCPUs (Intel Xeon).", "LDA single point (52 atoms, 16 k-points, spin-polarised): 9 s on 16 vCPUs (AMD EPYC).", "LDA relaxation, 5 runs (52 atoms): from 5 s (16 k-points, 2 steps) to 56 s (12 k-points, 9 steps) on 16 vCPUs, summing to 1.9 min.", "LDA single point with band energies, 2 runs (52 atoms, 16 k-points): 12 s (bands at 16 k-points) and 20 s (bands at 55 k-points) on 16 vCPUs (AMD EPYC).", "Together these used 45 vCPU-minutes."]}}